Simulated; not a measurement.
{"formula": "As2TeSe2", "space_group": "C2/m", "property": "point defect", "of": {"defect": "F on Te's site"}, "method": {"name": "HSE06 supercell at one k-point, with the atoms held where r²SCAN+rVV10 left them after a search in PBEsol, and corrected for its size, with r²SCAN+rVV10's changes of energy in a larger supercell of 100 atoms at four k-points", "program": "VASP 6.6.1, with our DFT code for the band gap and the permittivities, our DFT code for the step to the valence-band top, and pydefect 0.10.1 for the correction", "known_error": "Twenty donors' levels were 0.13 eV from measured ones on average, but the eight deeper than 0.1 eV were 0.3 off and the worst 1.2; those tests had no larger supercell. Any check of this hybrid's levels against measurement, here or in the notes, used r²SCAN's step from the supercell's highest filled level to the valence-band top. None was repeated with the hybrid's own step, which is used here. That step is calculated in our DFT code, and is taken to be the same in VASP. The hybrid's difference from r²SCAN was taken in the first supercell, in which the perfect crystal differs by 0.20 Å (root mean square) from the crystal's own cell. It is assumed to hold for the unmoved crystal too, which wasn't tested, so the levels' places in the gap are less sure."}, "notes": ["Charges from +1 to −1 were calculated, in a supercell of 50 atoms whose images lie 9.5 Å apart. There, at one mean-value k-point, away from Γ, VASP relaxed eleven defect structures with PBEsol, and then, with r²SCAN+rVV10, the best at each charge that the defect held. A relaxation stops, often at its first step in the second functional, once it is predicted to gain under 4 meV more in the first or 8 meV in the second, and that gain is counted. One that runs out of steps may have up to 50 meV left. The size correction (after Kumagai and Oba) uses a static permittivity of 16 to 173 by axis.", "Only the nearest neighbours are listed, so longer bonds may be left out.", "The remaining notes are on the crystal's structure and ground state.", "Without spin–orbit coupling, a narrow gap in r²SCAN+rVV10 of a compound of Sb, Te, Hg or Tl can be too wide as well as too narrow."], "structure": {"cell": {"a": 14.327, "b": 3.842, "c": 9.507, "beta": 94.86}, "sites": [["As", "4i", 0.1178, 0, 0.4333], ["As", "4i", 0.2952, 0, 0.8632], ["Te", "4i", 0.4738, 0, 0.7213], ["Se", "4i", 0.1373, 0, 0.9653], ["Se", "4i", 0.2662, 0, 0.3298]], "relaxed_in": "r²SCAN+rVV10", "starting_structure": "a calculated one, made by putting other elements into a structure from the Materials Project or the Crystallography Open Database and relaxing it with the learned potential PET-OMat"}, "values": {"host_band_gap_eV": 1.0, "stable_charges": [1, -1], "transition_levels": [{"charges": "+1/-1", "above_valence_band_eV": 0.78, "below_conduction_band_eV": 0.22}]}, "ground_state": {"method": "r²SCAN+rVV10", "program": "our DFT code", "energy_above_hull_meV_per_atom": 2, "magnetic_order": "none"}, "notes_on_the_results": {"notes": ["VASP then ran HSE06 on three of the defect's structures and on the perfect cell, with the atoms held. Those are the states that were stable in r²SCAN or might become so, and the hybrid hasn't tested any other charge. The valence-band top is the perfect cell's highest level, moved by HSE06's own step from its k-point to the true top, and the gap of 1.0 eV is HSE06's by our DFT code. These values leave out spin–orbit coupling, which narrows the ground state's gap by 0.06 eV. The step from the perfect cell's highest filled level to the valence-band top is 0.20 eV, by two HSE06 runs in our DFT code on r²SCAN+rVV10's structures: the perfect supercell at its one k-point, and the crystal's own cell on a k-mesh. Having only one k-point shifts that level, usually downwards through the exact exchange, and counting the step from it cancels that error.", "With r²SCAN+rVV10, VASP also relaxed the states that the first supercell counted, and that come within 1 eV of being stable, in a larger supercell, of 100 atoms whose images lie 14.3 Å apart, and corrected them likewise. That changed their energies by +0.11 eV at +1, −0.18 eV at 0 and +0.32 eV at −1. Those relaxations had one k-point, and the energies are from a last single point on a shifted 2×2×2 mesh, which is four k-points. In the first supercell the perfect crystal's atoms relaxed by 0.20 Å (root mean square) from the structure that gives its band edges, and in the larger by only 0.01 Å. So the first move is taken to be an artefact of that cell's one k-point, and those changes include undoing it. The search for the defect's site and structures, and for the charges that it holds, was made in the first cell, so a lower site or state may have been missed, and the bond lengths that are given here are rough. HSE06 wasn't run in that cell, and its energies at those charges are given the same changes. A still larger cell might move a level by up to as much again, either way.", "The structure changes from the first supercell to the larger, by about 0.4 Å at a charge of +1, 1.1 Å at a charge of 0 and 0.3 Å at a charge of −1. That is partly because the crystal's own move is undone, but the change of energy may include a change of form, which the hybrid may not share, and the levels beside such a charge are less sure.", "As the Fermi level rises through the gap, the defect's charge goes from +1 to −1. (+1/−1) lies 0.78 eV above the valence-band top and 0.22 eV below the conduction-band bottom. It takes more than one electron at once (negative U), and there the charge 0 lies 0.22 eV higher by a hydrogen-like estimate.", "At a charge of +1, it has 2 As at 1.81 to 2.92 Å, where Te had 3 As at 2.69 to 2.99 Å (of which 1 As is now 3.17 Å away), and lies 1.2 Å off the site, and one As atom has moved 1.0 Å away from the defect's site. At a charge of −1, it has 2 As at 1.81 to 2.96 Å, where Te had 3 As at 2.69 to 2.99 Å (of which 1 As is now 3.30 Å away), and lies 0.6 Å off the site, and one As atom has moved 1.2 Å towards the defect's site."]}, "run_times": {"this_property": ["Our DFT code, r²SCAN single point, 2 runs (10 atoms): 8 s (40 k-points) and 13 s (144 k-points) on 4 vCPUs (AMD EPYC).", "Our DFT code, r²SCAN single point with band energies (10 atoms, 108 k-points, bands at 158 k-points): 12 s on 16 vCPUs (AMD EPYC).", "Our DFT code, r²SCAN single point with band energies, 4 runs (10 atoms): from 11 s (108 k-points, bands at 11 k-points) to 17 s (80 k-points, bands at 4 k-points) on 4 vCPUs (AMD EPYC), summing to 56 s.", "Our DFT code, HSE06 single point with band energies (10 atoms, 60 k-points, bands at 8 k-points): 3.5 min on 16 vCPUs (AMD EPYC).", "Our DFT code, r²SCAN DFPT Γ-point phonons, permittivity and Born charges with their ground state (10 atoms, 108 k-points, further k-points of its own for the field's response): 2.0 min on 16 vCPUs (AMD EPYC).", "Our DFT code, r²SCAN DFPT Γ-point phonons with their ground state (10 atoms, 432 k-points): 2.4 min on 16 vCPUs (AMD EPYC).", "pydefect, finite-size charge corrections, 14 runs: 3 to 4 s each on 4 vCPUs, summing to 45 s.", "Our DFT code, HSE06 single point of the perfect supercell for the step to the valence-band top (50 atoms, 1 k-point): 10 s on 16 vCPUs (Intel Xeon).", "Our DFT code, HSE06 single point with band edges for the step to the valence-band top (10 atoms, 84 k-points): 10 s on 16 vCPUs (Intel Xeon).", "Its runs, timed or not, include those on the perfect crystal, and the semilocal search for the defect's structures."]}}